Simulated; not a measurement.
{"formula": "CuScGeTe3", "space_group": "Cmcm", "property": "plasma frequency and Fermi velocity", "method": {"name": "r²SCAN+rVV10", "program": "The DFT code and BoltzTraP2 26.3.1", "known_error": "In our tests on 28 metals, its plasma frequencies missed the measured ones by 13% in the median and were mostly too high, most of all in the magnets Fe and FeSn, at 1.7 and 2.6 times the measured."}, "notes": ["BoltzTraP2 interpolated the bands from 134 irreducible k-points. The sums over the Fermi surface are at 300 K, without spin–orbit coupling. The plasma frequency is Drude's, unscreened. All electrons are taken to have one mean free path λ, which isn't calculated. Correlations that make electrons heavier are left out.", "The remaining notes are on the crystal's structure and ground state.", "r²SCAN+rVV10 puts Cu's and Ag's filled d levels too high, so such a compound's gap is typically 0.6 to 1.1 eV too narrow, and can close."], "caution": "Some of these results are doubtful; see the notes after them.", "structure": {"cell": {"a": 4.006, "b": 14.348, "c": 10.88}, "sites": [["Cu", "4c", 0, 0.4614, 0.25], ["Sc", "4a", 0, 0, 0], ["Ge", "4c", 0, 0.8247, 0.25], ["Te", "4c", 0, 0.0786, 0.25], ["Te", "8f", 0, 0.357, 0.0524]], "relaxed_in": "r²SCAN+rVV10", "starting_structure": "a calculated one from the Open Quantum Materials Database"}, "values": {"plasma_frequency_eV": 1.41, "rms_fermi_velocity_1e5_m_per_s": 4.03, "resistivity_times_mean_free_path_1e-16_ohm_m2": 105, "lowest_plasma_frequency_eV": 1.19, "highest_plasma_frequency_eV": 1.66, "resistivity_times_mean_free_path_along_best_axis_1e-16_ohm_m2": 68.0, "resistivity_times_mean_free_path_along_worst_axis_1e-16_ohm_m2": 148}, "ground_state": {"method": "r²SCAN+rVV10", "program": "dft", "energy_above_hull_meV_per_atom": 118, "magnetic_order": "none"}, "notes_on_the_results": {"notes": ["The plasma frequency is 1.66 eV along a, 1.33 along b and 1.19 along c, with a root mean square of 1.41. On their own k-mesh, these sums have 0.12 states per eV and atom at the Fermi level.", "The resistivity times λ is 68.0 × 10⁻¹⁶ Ω m² along a, 141 along c and 148 along b, with a harmonic mean of 105.", "In this method it has few carriers, whose number rests on a slight overlap of the bands, so these figures are only rough.", "The remaining notes are on the crystal's structure and ground state.", "The crystal's relaxation moved far from the starting structure."]}, "run_times": {"this_property": ["r²SCAN+rVV10 single point with band energies, 3 runs (12 atoms, 180 k-points): from 16 s (bands at 66 k-points) to 29 s (bands at 320 k-points) on 16 vCPUs (AMD EPYC), summing to 62 s.", "BoltzTraP2, band interpolation and Boltzmann transport, 2 runs (12 atoms, 5 bands): 2 s (66 irreducible k-points) and 2 s (134 irreducible k-points) on 4 vCPUs (AMD EPYC).", "Together these used 17 vCPU-minutes."]}}